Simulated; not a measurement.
{"formula": "Pd4GeP", "space_group": "Pnma", "property": "orbital make-up of the electronic states", "method": {"name": "r²SCAN, with Löwdin's projections of the states", "program": "our DFT code", "known_error": "In our tests on 61 crystals, our DFT code and VASP agreed within 0.05 eV on a centre and 1 point on a share nine times in ten, but another choice of orbitals often changes a share by 10 to 60% of itself, and typically moves a centre by 0.1 eV, or by 0.3 for an early metal's d and 0.7 for a metal's p."}, "notes": ["Our DFT code projects the states on free atoms' orbitals, made orthogonal by Löwdin's method, and our own script averages over energy, so counts and shares are approximate.", "A shell's centre is the mean energy of the middle 80% of its filled states, over all its element's atoms, and its marks are the means around their 10% and 90% points. Its count includes its share of the bonds, so a formally empty shell has one too.", "Energies are from the Fermi level, and states are counted down to −12 eV, or −17 for Ge 4s, Ge 4p and P 3p. A shell may have gaps between its marks, so its centre is a mean and needn't be a level. Weight in a distant band can pull a mark far out, and the centre too.", "Densities of states are of both spins, and are converged to about 5%, except beside narrow peaks and in dips. Those at the Fermi level are averaged over about 0.1 eV, so beside a steep edge they take in its tail.", "The rest of the states lies in shells that aren't named, such as most elements' outer s, or in no orbital, as between the atoms. Most metals' empty p shells aren't projected on, so their neighbours' counts and shares take in part of that weight."], "values": {"filled_shells": {"Pd 4d": {"electrons_per_atom": 9.2, "centre_eV": -3.8, "lower_mark_eV": -6.1, "upper_mark_eV": -2.0}, "Ge 4s": {"electrons_per_atom": 1.4, "centre_eV": -9.68, "lower_mark_eV": -11.1, "upper_mark_eV": -2.7}, "Ge 4p": {"electrons_per_atom": 2.7, "centre_eV": -4.5, "lower_mark_eV": -6.8, "upper_mark_eV": -1.1}, "P 3p": {"electrons_per_atom": 3.5, "centre_eV": -5.52, "lower_mark_eV": -7.4, "upper_mark_eV": -1.3}}, "states_at_the_fermi_level_per_eV_per_atom": 0.29, "mean_states_per_eV_per_atom_in_ranges_from_the_fermi_level": {"−1.5 to 0 eV": 0.29, "−0.3 to 0 eV": 0.22, "0 to 0.3 eV": 0.39, "0 to 1.5 eV": 0.43}, "shares_at_the_fermi_level_percent": {"Pd 4d": 46, "P 3p": 21, "Ge 4p": 14, "Ge 4s": 6, "the rest": 13}, "states_at_the_fermi_level_per_eV_per_atom_of_its_element": {"Pd 4d": 0.2, "Ge 4s": 0.097, "Ge 4p": 0.25, "P 3p": 0.36}}, "structure": {"cell": {"a": 6.563, "b": 3.385, "c": 15.816}, "sites": [["Pd", "4c", 0.0173, 0.25, 0.2138], ["Pd", "4c", 0.0439, 0.25, 0.9323], ["Pd", "4c", 0.1051, 0.25, 0.4412], ["Pd", "4c", 0.1552, 0.25, 0.6564], ["Ge", "4c", 0.2846, 0.25, 0.8101], ["P", "4c", 0.2392, 0.25, 0.0584]], "relaxed_in": "r²SCAN", "starting_structure": "a calculated one from the Alexandria database"}, "ground_state": {"method": "r²SCAN", "program": "our DFT code", "energy_above_hull_meV_per_atom": 29, "magnetic_order": "none"}, "notes_on_the_results": {"notes": ["Within 1.5 eV of the Fermi level the density of states, per eV and atom and averaged over about 0.1 eV, is highest (0.58) at the lower end of that range. Within 1.5 eV of the Fermi level it is lowest (0.13) at −0.40 eV."]}, "run_times": {"this_property": ["Our DFT code, r²SCAN single point with density of states (24 atoms, 198 k-points, 950-point k-mesh for the density of states): 1.8 min on 16 vCPUs (Intel Xeon)."]}}